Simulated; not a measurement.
{"formula": "ZnSiAs2", "space_group": "I-42d", "property": "relaxed structure and ground state", "method": {"name": "PBE0", "program": "dft", "in_general": "The crystal is relaxed with density functional theory in a plane-wave PAW code, using PBE0, a hybrid functional with a quarter of exact exchange, with spin. DFT starts from a learned potential's guess (PET-MAD or PET-OMat) where that lies near the starting structure, and from the starting structure too where the guess goes far. A few collinear magnetic orders are tried wherever a moment survives, and the relaxation keeps the starting symmetry unless such an order lowers it. All this is at 0 K, for perfectly ordered crystals, without zero-point energy, spin–orbit coupling, a Hubbard U or long-range dispersion forces. Here r²SCAN relaxes each crystal first and searches its magnetic orders. PBE0 then relaxes it again on a coarser k-mesh, and its energy is corrected to the usual mesh by the change that r²SCAN shows between the two. In HSE06, where we tested it, that leaves an error of about 2 meV per atom in an insulator, and up to 20 in a metal. Where both functionals give a crystal no moments and a gap of over 0.15 eV, and r²SCAN shows that the coarser mesh displaces its structure, that is corrected in the same way."}, "structure": {"cell": {"a": 5.627, "c": 10.919}, "sites": [["Zn", "4a", 0, 0, 0], ["Si", "4b", 0, 0, 0.5], ["As", "8d", 0.2655, 0.25, 0.125]], "relaxed_in": "PBE0", "starting_structure": "a calculated one from the Materials Project", "before_relaxation": {"space_group": "I-42d", "cell": {"a": 5.607, "c": 10.939}, "sites": [["Zn", "4a", 0, 0, 0], ["Si", "4b", 0, 0, 0.5], ["As", "8d", 0.2628, 0.25, 0.125]]}}, "values": {"volume_Å3_per_atom": 21.61, "density_g_per_cm3": 4.67, "formation_energy_eV_per_atom": -0.277, "band_gap_eV": 2.42, "least_direct_gap_eV": 2.42, "magnetic_order": "none"}, "notes_on_the_results": {"notes": ["Relaxed ZnSiAs₂: space group I-42d, 8 atoms in the primitive cell, 21.61 Å³ per atom, 4.67 g/cm³", "Neighbours: Zn has 4 As at 2.46 Å [ZnAs₄ tetrahedron]. Si has 4 As at 2.36 Å [SiAs₄ tetrahedron]. As has 2 Si at 2.36 Å and 2 Zn at 2.46 Å. The shortest Zn–Zn distance is 3.92 Å, Zn–Si 3.92 Å and Si–Si 3.92 Å.", "Formation energy: −0.277 eV per atom, from hcp Zn (space group P6_3/mmc), Si (space group Fd-3m) and grey As (space group R-3m).", "Magnetism: no moments.", "r²SCAN had relaxed the crystal to 21.46 Å³ per atom.", "Band gap (PBE0): 2.42 eV, direct, at Γ. On this structure r²SCAN's gap is 1.44 eV, and direct."]}, "run_times": {"this_calculation": ["r²SCAN single point, 4 runs (8 atoms): from 5 s (32 k-points) to 21 s (75 k-points, spin-polarised) on 4 vCPUs, summing to 49 s.", "r²SCAN relaxation (8 atoms, 75 k-points, 4 steps): 17 s on 4 vCPUs (AMD EPYC).", "PBE0 relaxation (8 atoms, 32 k-points, 4 steps): 1.9 min on 16 vCPUs (Intel Xeon).", "r²SCAN single point with band energies, 2 runs (8 atoms, 75 k-points): 7 s (bands at 21 k-points) and 21 s (bands at 38 k-points) on 4 vCPUs.", "PBE0 single point with band energies (8 atoms, 5×5×5 k-mesh, bands at 3 k-points): 85 s on 16 vCPUs (Intel Xeon).", "Together these used 59 vCPU-minutes."]}}